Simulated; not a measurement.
{"formula": "BaV2O5(SeO3)", "space_group": "Pnma", "property": "an insulator's optical gap, which is its quasiparticle gap less the exciton's binding", "method": {"name": "G₀W₀ with the Bethe–Salpeter equation, starting from the crystal as relaxed in r²SCAN", "program": "dft", "as_run": ["Optical gap by G₀W₀ and the Bethe–Salpeter equation, in the DFT code, from r²SCAN's states on its structure from r²SCAN. Spin–orbit coupling, phonons and the ions' screening are left out."], "by_quantity": ["optical gap: G₀W₀ and the Bethe–Salpeter equation, for the lowest exciton, which may be dark or indirect"], "in_general": "The lowest singlet exciton's binding energy is taken off G₀W₀'s gap from r²SCAN. Spin–orbit coupling, phonons and the ions' screening are left out. The result missed 45 measured optical gaps above 3 eV by 0.4 eV on average, against HSE06's 0.8. It averaged 0.3 eV too low above 5 eV. Those tests extrapolated the basis, where this calculation takes the DFT code's correction for it, and their errors needn't hold where compact d or f levels form a band edge. The DFT code calculates the quasiparticle levels and solves the equation. Our own scripts extrapolate both in k-points, apply the DFT code's correction for the incomplete basis, subtract the binding from the gap, and use the Wannier–Mott formula for an exciton that is too wide.", "caveats": ["No parameter was fitted to measurement, but r²SCAN is G₀W₀'s usual start here because it came nearest to measured gaps in tests, which may have included this crystal."]}, "notes": ["Optical gap by G₀W₀ and the Bethe–Salpeter equation, in the DFT code, from r²SCAN's states on its structure from r²SCAN. Spin–orbit coupling, phonons and the ions' screening are left out."], "caution": "Some of these results are doubtful; see the notes after them.", "structure": {"cell": {"a": 14.051, "b": 5.366, "c": 9.02}, "sites": [["Ba", "4c", 0.0784, 0.25, 0.199], ["V", "4c", 0.2868, 0.25, 0.4404], ["V", "4c", 0.3391, 0.25, 0.0313], ["Se", "4c", 0.1021, 0.25, 0.7798], ["O", "4c", 0.2754, 0.25, 0.1878], ["O", "4c", 0.3043, 0.25, 0.614], ["O", "4c", 0.451, 0.25, 0.079], ["O", "4c", 0.4851, 0.25, 0.7373], ["O", "8d", 0.112, 0.0041, 0.9061], ["O", "8d", 0.1932, 0.0133, 0.4226]], "relaxed_in": "r²SCAN", "starting_structure": "a measured one from the Crystallography Open Database"}, "values": {"optical_gap_by_G₀W₀_and_the_Bethe–Salpeter_equation_in_eV": 2.46, "energy_of_the_lowest_direct_exciton_by_G₀W₀_and_the_Bethe–Salpeter_equation_in_eV": 2.46, "excess_of_the_least_direct_gap_over_the_band_gap_by_G₀W₀_before_the_exciton_in_eV": 0, "binding_energy_of_the_exciton_that_the_optical_gap_counts_in_eV": 0.99, "band_gap_by_G₀W₀_before_the_exciton_in_eV": 3.45, "is_found_to_have_a_dark_or_weak_lowest_exciton_with_no_bright_line_within_0.4_eV_(counted_as_no_if_its_brightness_isn't_calculated)": false}, "notes_on_the_results": {"notes": ["Band gap by G₀W₀: 3.45 eV, direct, at Γ. Other k-points, in another valley or along a flat band, lie so near an edge in energy that whether the gap is direct is too close to tell. Taken at face value, the valence band is 0.03 eV lower at the zone-boundary point k = (0, 0, 0.5) than at Γ, and the conduction band is 0.04 eV higher at the zone-boundary point k = (0, 0, 0.5) than at Γ. In r²SCAN the valence-band top lies elsewhere, at the zone-boundary point k = (0, 0.5, 0.5). G₀W₀ puts the band there 0.12 eV below its own top. Here k is in the reciprocal axes of the conventional cell.", "G₀W₀ changes the order of r²SCAN's bands near the gap, so the lowest exciton isn't the one that r²SCAN's bands give, which is bound by 1.10 eV. On G₀W₀'s own levels, with an electronic permittivity of 3.95 in the random-phase approximation, the equation binds the lowest one by 0.99 eV below the least direct gap. That is from one coarse k-mesh, which tends to bind too strongly, and the exciton's brightness isn't known.", "Optical gap: 2.46 eV, with a numerical error of about 0.32 eV. That error's share from the basis isn't measured for this crystal, but is taken as 40% of G₀W₀'s correction for it, and at least 0.25 eV.", "The compact d levels of V converge very slowly with the basis in GW, so where they form a band edge, the gap rests on the DFT code's correction for that basis, and may be off by a few tenths of an eV. But its accuracy isn't established for V, where the error may be larger."], "on_the_method": {"caveats": ["On G₀W₀'s own levels, with an electronic permittivity of 3.95 in the random-phase approximation, the equation binds the lowest one by 0.99 eV below the least direct gap. That is from one coarse k-mesh, which tends to bind too strongly, and the exciton's brightness isn't known.", "The compact d levels of V converge very slowly with the basis in GW, so where they form a band edge, the gap rests on the DFT code's correction for that basis, and may be off by a few tenths of an eV. But its accuracy isn't established for V, where the error may be larger."], "uncertainty_of_the_calculation": {"optical gap": "0.32 eV"}}}, "run_times": {"this_calculation": ["G₀W₀@r²SCAN quasiparticle energies with their ground state (48 atoms, 6 k-points, 1,744 bands, 100 eV screening cutoff): 2.8 min on 16 vCPUs (Intel Xeon).", "G₀W₀@r²SCAN quasiparticle energies with their ground state (48 atoms, 16 k-points, 1,744 bands, 100 eV screening cutoff): 2.0 min on 60 vCPUs (AMD EPYC).", "G₀W₀@r²SCAN quasiparticle energies without the basis correction, with their ground state (48 atoms, 16 k-points, 1,744 bands, 100 eV screening cutoff): 8.1 min on 16 vCPUs (Intel Xeon).", "G₀W₀@r²SCAN quasiparticle energies with the basis correction, with their ground state (48 atoms, 16 k-points, 1,130 bands, 100 eV screening cutoff): 8.8 min on 16 vCPUs (Intel Xeon).", "r²SCAN single point with band energies, 3 runs (48 atoms): from 19 s (16 k-points, bands at 3 k-points) to 42 s (60 k-points, bands at 53 k-points) on 16 vCPUs, summing to 81 s.", "r²SCAN DFPT permittivity and Born charges with their ground state (48 atoms, 36 k-points, 144-point k-mesh for the field's response in a reduced basis): 15 min on 16 vCPUs (AMD EPYC).", "BSE@r²SCAN singlet and triplet excitons with their ground state and RPA screening, 2 runs (48 atoms, 8 k-points, 62 valence and 12 conduction bands, 546 empty bands in the screening, 50 eV screening cutoff): 2.8 to 4.9 min each on 16 vCPUs.", "BSE@r²SCAN singlet and triplet excitons with their ground state and RPA screening, 2 runs (48 atoms): 18 min (8 k-points, 108 valence and 47 conduction bands, 1,782 empty bands in the screening, 110 eV screening cutoff) and 23 min (30 k-points, 62 valence and 12 conduction bands, 546 empty bands in the screening, 50 eV screening cutoff) on 32 vCPUs.", "BSE@G₀W₀@r²SCAN singlet exciton with its quasiparticle energies and ground state (48 atoms, 8 k-points, 62 valence and 12 conduction bands, 1,544 empty bands in the screening, 100 eV screening cutoff): 57 min on 16 vCPUs (Intel Xeon).", "Together these used 51 vCPU-hours."]}}